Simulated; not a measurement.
{"title": "A matched pair for the selective deposition of Ru: Ru(EtCp)₂, with SiMe₃(NMe₂) as the inhibitor, on oxidised TiN and on SiOCH", "precursor": "Ru(EtCp)₂ [bis(ethylcyclopentadienyl)ruthenium]", "inhibitor": "SiMe₃(NMe₂) [(dimethylamino)trimethylsilane]", "co-reactant": "H₂ [hydrogen]", "series": ["Selective deposition: Ru(EtCp)₂ [bis(ethylcyclopentadienyl)ruthenium], after SiMe₃(NMe₂) [(dimethylamino)trimethylsilane], on two surfaces. The first is each member in turn, and the second is methylated amorphous SiO₂ (a model of SiOCH), with 2.8 Si–CH₃ and 1.4 OH per nm²", "Selective deposition: Ru(EtCp)₂ [bis(ethylcyclopentadienyl)ruthenium], after each inhibitor, on two surfaces. The first is TiN(111), with a full layer of O in the places of the next N, and H on one O in three, and the second is methylated amorphous SiO₂ (a model of SiOCH), with 2.8 Si–CH₃ and 1.4 OH per nm²"], "method": "Plane-wave PAW DFT, on periodic slabs. Learned potentials quenched any glass and proposed the poses and paths, and r²SCAN+rVV10 refined the lowest, so it gives the structures, bond lengths and charges. The other functionals' energies are single points on those structures, with hybrids only where the slab has a gap. A lower pose or path may exist, and only a few sorts of first reaction were searched. On a layer those were up to three sorts at what is left of the surface, and one attack on the inhibitor.", "known_errors": "Such calculations failed our test of whether they predict a measured selectivity. A kinetic rule, which we fixed beforehand, turned their energies into a call of growth on one surface, on the other, or with no selectivity. It was right for 22 of 50 published cases (44%), where always saying “no selectivity” is right for 25. Of the 25 selective cases it got 6 and had 3 backwards, and it called 9 of the other 25 selective. Where all the functionals agreed it was right for 19 of 38. On 24 further cases it got 11, as does that same guess. This tests the slabs, the energies and that rule together, and says nothing of any one energy's accuracy. The simpler comparisons of rates that are given here weren't tested themselves, and neither they nor the methods' agreement should be read as a forecast of whether or where a film grows. Each surface is one small, ideal patch, which is taken to stay as it is. A rate is that of the most reactive site that was found, however scarce, so a face with few such sites can seem as reactive as one with many. Steps, grain boundaries, dirt, later reactions, the precursor's decomposition in the gas and the growth of nuclei are left out, so a ratio of first steps' rates isn't a film's selectivity. This method's transition states missed our check against measurements: r²SCAN+rVV10 put 18 of 19, mostly of small molecules on silicon and metals, lower against the gas than experiments do, and was off by 0.38 eV on average (76% of their mean size, or 3.7 decades in a rate at 250 °C), and rev-vdW-DF2 by 0.30 eV (59%). A second check judged r²SCAN+rVV10's mean errors by pass marks that we fixed beforehand. Its measurements are mostly of small molecules, and its desorptions mostly of weakly bound ones, near 200 K. The 55 free-energy barriers to desorption from metals were 22% off, mostly too high, which passes, but is no better than guessing one value for all (rev-vdW-DF2 was 30% off, mostly too low, and misses). Without Au and Ag r²SCAN+rVV10's error is 32%, which would miss. The 31 on bare oxides and graphite were 18% off, which passes (rev-vdW-DF2 was 29% off, and misses). The 20 prefactors of desorption were 1.5 decades off, mostly too high, which only just passes, but is no better than guessing one value for all. The 16 free-energy barriers to a first reaction on metals were 26% off, mostly too low, which misses (rev-vdW-DF2 was 26% off, mostly too low, and misses). The 14 free-energy barriers to a layer's decomposition on metals were 51% off, mostly too high, which misses, and is no better than guessing one value for all (rev-vdW-DF2 was 50% off, and misses). The worst was four times too high, in a perfect layer that left its fragments no free site, and 3 more layers gave no value. The 10 chances that a precursor reacts at a collision were 4.2 decades off, too high in 8, which misses, and is no better than guessing one value for all (rev-vdW-DF2 was 4.0 decades off, too high in 8, and misses). About half of those references are our estimates from the dose that saturates a face, whereas the calculation is for its best site. The 12 chances that H₂ or CH₄ reacts at a collision with a metal were 1.6 decades off, too high in 12, which passes (rev-vdW-DF2 was 1.0 decades off, too high in 10, and passes). The 43 full layers' densities were 27% off, which misses. On metals the outcome was right for 42 of 43 molecules that react on heating, and 18 of 27 that leave whole, which misses. Another 5 of its slowest cases hadn't ended. No rate was checked for a precursor of Mo, Ru or Hf, on a native oxide, or for any precursor on a layer. Our oxidised TiN ends in a closed, ordered layer, in which each O is bonded to three Ti, with no terminal OH or open Ti. In r²SCAN+rVV10 at 250 °C, eight inhibitors reacted 3 to 26 decades more slowly on it than on our amorphous TiO₂, so a real, disordered oxide on TiN may be far more reactive. The SiOCH slab may not be in its lowest form. ", "definitions": "Energies are electronic ones, in eV, with no zero-point term. A binding energy, a top and a reaction energy count from the surface and the molecule apart, and are negative where they lie lower. A reaction's top is its highest saddle, or what stands in for one, and its products may lie higher still. Its barrier is that top above the whole molecule's bound state, as it's given. No barrier was searched between that state and the gas or a path's start, so the desorption barrier is taken as the binding's size. A reaction's values are those of the site where its path was followed, and its product may lie lower at another. A table of the fastest reaction's rates takes each method's own fastest at each temperature. But on a layer each reaction's way in from the gas was followed too, and gives the top where it's the harder step. A layer's loss counts from the intact layer, with any co-reactant apart. It's that of one of the better-held molecules, so a weaker one may go sooner, and the last ones later. A method that has no value for it is given r²SCAN+rVV10's in the fates. Those and the uptakes are a freshly dosed layer's, before any co-reactant. A star marks what is bound to the surface, and ·H a molecule or ligand that has taken up a hydrogen.", "rates": {"about": "Rates are by transition-state theory, from each named method's energies on r²SCAN+rVV10's structures, with a value for each temperature. The spread is the range of the methods' logarithms. rev-vdW-DF2 and optB88-vdW are close kin, so their agreement shows little. Gases are ideal, with their translation, rigid rotation, symmetry number and spin. Calculated vibrations are r²SCAN+rVV10's harmonic ones, of the whole molecule and of the surface's light atoms that it engages. A small imaginary one counts as real, and any under 50 cm⁻¹ is raised to that. Estimated vibrations come from a rule of ours, which turns a gas's rigid motions into soft vibrations and is fitted to calculated ones, so their prefactors are only typical ones. On 919 calculated states, most of them outside that fit, it misses the free energy's thermal part by 12% on average (about 13-fold in a rate at 280 °C), and by far more with bulky ligands, so it's shifted to match a like calculated state where there is one. For a bulky precursor that is bonded or reacting on an insulator's layer, that shift instead comes from fits of ours to how tightly its structure is held, made on about 4,000 calculated states. With each face left out in turn, they miss those states' thermal part by 5% on average (about threefold in a rate at 250 °C). They're less sure in the most crowded states, and at a top that is no saddle. Every site is taken to cover 0.2 nm², to match the calculated one, to ignore its neighbours and to trap each molecule that strikes it while it's empty. Desorption follows from that by detailed balance. “At once” marks a constant over kT/h, about 10¹³ s⁻¹, where this theory fails and no spread is given. A reaction's rate is how fast an unreacted site is converted for good, if that were its only reaction. A product can fall back until its by-product leaves, or until a further step uses it up, which is assumed to take a second. Only the time that a site spends unreacted is counted, so a rate can exceed that step's. A layer's group that leaves as a molecule counts as lost only once it's in the gas. The rate includes the wait for a molecule, so it can't exceed the collisions, and methods that all reach that limit may still differ on the barrier. Tunnelling, other conformers and a weakly bound molecule's free gliding are left out, so the spread isn't the whole error. These are single steps on an ideal face, and not rates of growth.", "celsius": [150, 250, 350], "pressures_Pa": {"precursor": 10, "inhibitor": 100, "co-reactant": 100}}, "surfaces": {"oxidised TiN": {"is": "TiN(111), with a full layer of O in the places of the next N, and H on one O in three", "note": "The full, ordered layer is an idealised ending.", "work_function_eV": {"r²SCAN+rVV10": 3.53}}, "SiOCH": {"is": "methylated amorphous SiO₂ (a model of SiOCH), with 2.8 Si–CH₃ and 1.4 OH per nm²", "note": "This is one patch of 1.5 nm² of one glass, whose sites differ from each other and from other patches'. It has strained small rings, and hollows about 5 Å deep. Its methyls are all on top, where a real low-k film also has them inside, and often pores.", "slab's_band_edges_from_the_vacuum_eV": {"r²SCAN+rVV10": {"highest_filled": -7.73, "lowest_empty": -1.43}, "HSE06-D3(BJ)": {"highest_filled": -8.57, "lowest_empty": -1.24}}}}, "precursor_on_the_clean_surfaces": {"SiOCH": {"cell": "1.45 nm², 109 atoms before the gas, 1×1 k-points and 540 eV", "whole_molecule": {"shortest_distances_Å": {"its C to the face's H": 2.1}, "bader_charge_of_the_bound_molecule_e": 0.03, "binding_energy_eV": {"r²SCAN+rVV10": -0.84, "rev-vdW-DF2": -0.77, "optB88-vdW": -1.1, "HSE06-D3(BJ)": -0.97, "ωB97M-V": -0.9, "spread": "0.33 eV (39%)"}, "vibrations": "calculated", "desorption": {"log10_prefactor_per_second_at_250_C": 17.3, "log10_rate_constant_per_second": {"r²SCAN+rVV10": [8.6, 10.3, 11.4], "rev-vdW-DF2": [9.3, 10.9, 11.9], "optB88-vdW": [5.5, 7.8, 9.3], "HSE06-D3(BJ)": [7.0, 9.0, 10.3], "ωB97M-V": [7.8, 9.6, 10.8], "spread": [3.8, 3.1, 2.6]}}}, "fastest_reaction_by_r²SCAN+rVV10_at_250_C": {"equation": "O–H* + Ru(EtCp)₂ → O–Ru(EtCp)* + EtCpH", "doubts": ["Some of these results are doubtful; see the notes after them."], "sort": "exchange of its EtCp with the face's O–H", "lengths_at_its_top_Å": {"O–H, parting": 1.24, "H–C, forming": 1.35, "Ru–O, forming": 2.17}, "barrier_eV": {"r²SCAN+rVV10": 2.02, "rev-vdW-DF2": 1.98, "optB88-vdW": 1.91, "HSE06-D3(BJ)": 2.21, "ωB97M-V": 2.35, "spread": "0.44 eV (22%)"}, "top_eV": {"r²SCAN+rVV10": 1.18, "rev-vdW-DF2": 1.2, "optB88-vdW": 0.81, "HSE06-D3(BJ)": 1.24, "ωB97M-V": 1.44, "spread": "0.63 eV (53%)"}, "reaction_energy_with_the_by_product_in_the_gas_eV": {"r²SCAN+rVV10": 1.98, "rev-vdW-DF2": 1.89, "optB88-vdW": 1.57, "HSE06-D3(BJ)": 1.96, "ωB97M-V": 2.02, "spread": "0.45 eV (23%)"}, "desorption_barrier_of_the_by_product_eV": {"r²SCAN+rVV10": 1.73, "rev-vdW-DF2": 1.62, "optB88-vdW": 1.71, "HSE06-D3(BJ)": 1.57, "ωB97M-V": 1.57, "spread": "0.16 eV (9%)"}, "vibrations": "calculated", "log10_prefactor_per_second_at_250_C": 12.2, "notes_on_the_results": {"doubts": ["A stretch of its way has no located saddle, and a higher one may lie there."]}}, "log10_rate_of_the_fastest_reaction_per_site_per_second": {"r²SCAN+rVV10": [-18.6, -14.5, -11.5], "rev-vdW-DF2": [-17.8, -13.6, -10.9], "optB88-vdW": [-13.9, -10.6, -8.3], "HSE06-D3(BJ)": [-18.7, -14.3, -11.4], "ωB97M-V": [-19.5, -15.1, -12.5], "spread": [5.6, 4.5, 4.2]}}}, "inhibitor_on_the_clean_surfaces": {"oxidised TiN": {"cell": "0.93 nm², 112 atoms before the gas, 3×3 k-points and 540 eV", "whole_molecule": {"shortest_distances_Å": {"its N to the face's H": 1.49}, "its_most_stretched_bond": "Si–N, by 3%", "bader_charge_of_the_bound_molecule_e": 0.13, "binding_energy_eV": {"r²SCAN+rVV10": -1.21, "rev-vdW-DF2": -1.12, "optB88-vdW": -1.33, "spread": "0.21 eV (17%)"}, "vibrations": "calculated", "desorption": {"log10_prefactor_per_second_at_250_C": 18.3, "log10_rate_constant_per_second": {"r²SCAN+rVV10": [4.7, 7.3, 9.1], "rev-vdW-DF2": [5.7, 8.2, 9.8], "optB88-vdW": [3.3, 6.2, 8.1], "spread": [2.4, 2.0, 1.7]}}}, "fastest_reaction_by_r²SCAN+rVV10_at_250_C": {"equation": "O–H* + SiMe₃(NMe₂) → O–SiMe₃* + HNMe₂", "doubts": ["Some of these results are doubtful; see the notes after them."], "sort": "exchange of its NMe₂ with the face's O–H", "lengths_at_its_top_Å": {"O–H, parting": 1.8, "H–N, forming": 1.02, "Si–O, forming": 1.97}, "barrier_eV": {"r²SCAN+rVV10": 1.43, "rev-vdW-DF2": 1.45, "optB88-vdW": 1.44, "spread": "0.02 eV (1%)"}, "top_eV": {"r²SCAN+rVV10": 0.22, "rev-vdW-DF2": 0.33, "optB88-vdW": 0.11, "spread": "0.22 eV (100%)"}, "reaction_energy_with_the_by_product_in_the_gas_eV": {"r²SCAN+rVV10": -0.77, "rev-vdW-DF2": -0.66, "optB88-vdW": -0.8, "spread": "0.14 eV (18%)"}, "desorption_barrier_of_the_by_product_eV": {"r²SCAN+rVV10": 0.53, "rev-vdW-DF2": 0.46, "optB88-vdW": 0.61, "spread": "0.15 eV (28%)"}, "vibrations": "calculated", "log10_prefactor_per_second_at_250_C": 9.9, "notes_on_the_results": {"doubts": ["One of its bonds parts where no saddle was located, so its saddle is that of another stage."]}}, "log10_rate_of_the_fastest_reaction_per_site_per_second": {"r²SCAN+rVV10": [-8.7, -7.1, -6.5], "rev-vdW-DF2": [-9.4, -8.1, -7.3], "optB88-vdW": [-8.7, -6.1, -5.6], "spread": [0.7, 2.0, 1.7]}}, "SiOCH": {"cell": "1.45 nm², 109 atoms before the gas, 1×1 k-points and 540 eV", "whole_molecule": {"shortest_distances_Å": {"its N to the face's H": 1.68}, "bader_charge_of_the_bound_molecule_e": 0.08, "binding_energy_eV": {"r²SCAN+rVV10": -0.84, "rev-vdW-DF2": -0.79, "optB88-vdW": -0.98, "HSE06-D3(BJ)": -0.88, "ωB97M-V": -0.82, "spread": "0.19 eV (23%)"}, "vibrations": "calculated", "desorption": {"log10_prefactor_per_second_at_250_C": 18.2, "log10_rate_constant_per_second": {"r²SCAN+rVV10": [9.3, 11.0, 12.2], "rev-vdW-DF2": [9.9, 11.5, 12.6], "optB88-vdW": [7.6, 9.7, 11.0], "HSE06-D3(BJ)": [8.8, 10.6, 11.8], "ωB97M-V": [9.5, 11.2, 12.3], "spread": [2.3, 1.8, 1.6]}}}, "fastest_reaction_by_r²SCAN+rVV10_at_250_C": {"equation": "O–H* + SiMe₃(NMe₂) → O–SiMe₃* + HNMe₂", "sort": "exchange of its NMe₂ with the face's O–H", "lengths_at_its_top_Å": {"O–H, parting": 1.65, "H–N, forming": 1.05, "Si–O, forming": 2.31}, "barrier_eV": {"r²SCAN+rVV10": 0.56, "rev-vdW-DF2": 0.52, "optB88-vdW": 0.49, "HSE06-D3(BJ)": 0.58, "ωB97M-V": 0.5, "spread": "0.09 eV (16%)"}, "top_eV": {"r²SCAN+rVV10": -0.28, "rev-vdW-DF2": -0.27, "optB88-vdW": -0.49, "HSE06-D3(BJ)": -0.3, "ωB97M-V": -0.32, "spread": "0.22 eV (79%)"}, "reaction_energy_with_the_by_product_in_the_gas_eV": {"r²SCAN+rVV10": -1.0, "rev-vdW-DF2": -0.93, "optB88-vdW": -1.06, "HSE06-D3(BJ)": -1.07, "ωB97M-V": -1.02, "spread": "0.14 eV (14%)"}, "desorption_barrier_of_the_by_product_eV": {"r²SCAN+rVV10": 0.41, "rev-vdW-DF2": 0.4, "optB88-vdW": 0.57, "HSE06-D3(BJ)": 0.46, "ωB97M-V": 0.45, "spread": "0.17 eV (41%)"}, "vibrations": "calculated", "log10_prefactor_per_second_at_250_C": 11.9}, "log10_rate_of_the_fastest_reaction_per_site_per_second": {"r²SCAN+rVV10": [0.6, 0.3, 0.0], "rev-vdW-DF2": [0.5, 0.2, 0.0], "optB88-vdW": [3.0, 2.2, 1.7], "HSE06-D3(BJ)": [0.8, 0.4, 0.2], "ωB97M-V": [1.1, 0.6, 0.4], "spread": [2.5, 2.0, 1.7]}}}, "inhibitor_layers": {"oxidised TiN": {"no_layer": "No layer was built, since by r²SCAN+rVV10 the whole molecule leaves within a second even at 100 °C, and no reaction that was found would leave a lasting product within an hour at 1 kPa and up to 400 °C."}, "SiOCH": {"form": "a layer of SiC₃H₉ from SiMe₃(NMe₂), held by Si–O bonds, in place of some of the face's H (SiMe₃(NMe₂) + H* → SiC₃H₉* + C₂H₇N)", "doubts": ["Some of these results are doubtful; see the notes after them."], "molecules_in_the_cell": 1, "molecules_per_nm2": 0.7, "height_Å": 3.1, "bonds_to_the_face": {"Si–O": {"for_each_molecule": 1.0, "mean_Å": 1.65}}, "share_of_the_face_hidden_from_above": 0.2, "widest_opening_from_above_Å": 10.4, "face's_protons_left_in_the_cell": {"O–H": 1}, "energy_of_adding_the_first_eV": {"r²SCAN+rVV10": -1.0, "rev-vdW-DF2": -0.94, "optB88-vdW": -1.09, "HSE06-D3(BJ)": -1.1, "ωB97M-V": -1.03, "spread": "0.16 eV (16%)"}, "loss_by_H₂": {"equation": "C₃H₉Si* + H₂ → C₃H₁₀Si + H*", "top_eV": {"r²SCAN+rVV10": 2.55, "rev-vdW-DF2": 2.48, "optB88-vdW": 2.53, "HSE06-D3(BJ)": 2.57, "ωB97M-V": 2.67, "spread": "0.19 eV (7%)"}, "reaction_energy_with_the_by_product_in_the_gas_eV": {"r²SCAN+rVV10": 1.37, "rev-vdW-DF2": 1.31, "optB88-vdW": 1.5, "HSE06-D3(BJ)": 1.38, "ωB97M-V": 1.38, "spread": "0.19 eV (14%)"}, "vibrations": "calculated", "log10_rate_per_molecule_per_second": {"r²SCAN+rVV10": [-27.3, -21.4, -17.4], "rev-vdW-DF2": [-26.5, -20.7, -16.8], "optB88-vdW": [-27.1, -21.2, -17.2], "HSE06-D3(BJ)": [-27.5, -21.5, -17.5], "ωB97M-V": [-28.8, -22.6, -18.4], "spread": [2.3, 1.9, 1.6]}}, "notes_on_the_results": {"doubts": ["One more molecule can be added, and only our criterion on its energy stops the layer there."]}}}, "precursor_on_a_full_layer": {"SiOCH": {"cell": "1.45 nm², with 121 atoms in the slab and its layer, 1×1 k-points and a cutoff of 540 eV", "whole_molecule": {"shortest_distances_Å": {"its C to the face's H": 2.61}, "height_of_its_Ru_above_the_undisturbed_layer's_highest_heavy_atom_Å": 0.3, "bader_charge_of_the_bound_molecule_e": 0.01, "binding_energy_eV": {"r²SCAN+rVV10": -0.72, "rev-vdW-DF2": -0.67, "optB88-vdW": -0.98, "HSE06-D3(BJ)": -0.82, "ωB97M-V": -0.82, "spread": "0.31 eV (43%)"}, "vibrations": "estimated", "desorption": {"log10_prefactor_per_second_at_250_C": 18.2, "log10_rate_constant_per_second": {"r²SCAN+rVV10": [10.9, 12.4, "at once"], "rev-vdW-DF2": [11.6, 12.9, "at once"], "optB88-vdW": [7.9, 9.9, 11.2], "HSE06-D3(BJ)": [9.7, 11.4, 12.5], "ωB97M-V": [9.7, 11.4, 12.5], "spread": [3.7, 3.0, null]}}}, "fastest_reaction_by_r²SCAN+rVV10_at_250_C": {"equation": "O–H* + Ru(EtCp)₂ → O–Ru(EtCp)* + EtCpH", "sort": "exchange of its EtCp with the face's O–H", "lengths_at_its_top_Å": {"O–H, parting": 1.26, "H–C, forming": 1.35, "Ru–O, forming": 2.14}, "barrier_eV": {"r²SCAN+rVV10": 2.51, "rev-vdW-DF2": 2.48, "optB88-vdW": 2.36, "HSE06-D3(BJ)": 2.73, "ωB97M-V": 2.84, "spread": "0.48 eV (19%)"}, "top_eV": {"r²SCAN+rVV10": 1.79, "rev-vdW-DF2": 1.81, "optB88-vdW": 1.38, "HSE06-D3(BJ)": 1.9, "ωB97M-V": 2.01, "spread": "0.63 eV (35%)"}, "reaction_energy_with_the_by_product_in_the_gas_eV": {"r²SCAN+rVV10": 2.46, "rev-vdW-DF2": 2.47, "optB88-vdW": 2.09, "HSE06-D3(BJ)": 2.47, "ωB97M-V": 2.47, "spread": "0.38 eV (15%)"}, "desorption_barrier_of_the_by_product_eV": {"r²SCAN+rVV10": 1.43, "rev-vdW-DF2": 1.43, "optB88-vdW": 1.5, "HSE06-D3(BJ)": 1.28, "ωB97M-V": 1.28, "spread": "0.22 eV (15%)"}, "vibrations": "estimated", "log10_prefactor_per_second_at_250_C": 12.8}, "log10_rate_of_the_fastest_reaction_per_site_per_second": {"r²SCAN+rVV10": [-24.7, -19.2, -15.8], "rev-vdW-DF2": [-24.7, -19.3, -16.0], "optB88-vdW": [-20.2, -15.6, -12.7], "HSE06-D3(BJ)": [-24.8, -19.7, -16.6], "ωB97M-V": [-25.2, -20.5, -17.4], "spread": [5.0, 4.9, 4.7]}}}, "precursor_on_a_layer_with_one_molecule_missing": {"SiOCH": "The cell holds one molecule, so this is the clean surface."}, "comparison": {"about": "These are calculated steps on ideal slabs, and no forecast of whether or where a film grows, even where the methods agree. A rule that we built on such steps called 22 of 50 published cases of selective deposition rightly (44%), where always saying “no selectivity” gets 25. What follows comes from the same states as the rates above. The precursor's uptake is how often an empty site gains it for at least a second. Where the bound molecule stays that long, every collision is assumed to count, less any that a calculated saddle before that state turns back. Otherwise it's the collisions times the chance of its likeliest reaction that leaves its central atom there. It has a range where a product can fall back or carry that atom off, or where the whole molecule, if it ignored its neighbours, would fill most sites but leaves within a second, as the further step that uses that state up takes a second or no time. Where r²SCAN+rVV10 has a by-product leave within that second, its calculated exit is the further step, and gives no range. By our own criterion the inhibitor stays where a lone molecule takes the layer's form within 100 s at 100 Pa, and then can't return to the gas within a second. A form that loses an H to a metal, or an acidic one to a bare metallic nitride's N or a metal's adsorbed O (whose hop to the metal is assumed), stays instead unless it's over 0.2 eV uphill in free energy, with that H adsorbed or gone as H₂ at 0.1 Pa, and always where we lack the H's energy. The layer is then taken to be complete, unless heat removes one of its molecules, or takes one over the top of a scission on a metal (other than a β hydrogen's), within a second, which may only thin it, and the precursor then has no rate. Nor has it where a form that wouldn't last crosses such a top, or loses one of two fragments other than H, sooner than it returns to the gas. Otherwise, where no form stays the surface is taken to be clean, though a few molecules may still break there, and where only another form does, whose layer wasn't calculated, the precursor has no rate. A layer is full by our own cut-off on what a further molecule gains, and a missing molecule's site is as it was before the inhibitor came. Further bonds, cross-links and reactions of a molecule's leftover ligands are left out, and only a few sorts of loss were searched. A form that has given off a by-product is assumed not to return, though on a hydroxylated oxide it might, by taking a neighbouring OH's proton.", "the_inhibitor's_fate": {"oxidised TiN": {"r²SCAN+rVV10": ["reacts too slowly to stay", "reacts too slowly to stay", "reacts too slowly to stay"], "rev-vdW-DF2": ["reacts too slowly to stay", "reacts too slowly to stay", "reacts too slowly to stay"], "optB88-vdW": ["reacts too slowly to stay", "reacts too slowly to stay", "reacts too slowly to stay"]}, "SiOCH": {"note": "These leave out its decomposition, which has no calculated rate.", "r²SCAN+rVV10": ["stays", "stays", "stays"], "rev-vdW-DF2": ["stays", "stays", "stays"], "optB88-vdW": ["stays", "stays", "stays"], "HSE06-D3(BJ)": ["stays", "stays", "stays"], "ωB97M-V": ["stays", "stays", "stays"]}}, "log10_of_the_precursor's_uptake_on_oxidised TiN_over_that_on_SiOCH": {"without the inhibitor": {"r²SCAN+rVV10": ["2.2 to 22.8", 4.3, 2.8], "rev-vdW-DF2": ["1.0 to 4.0", 2.3, 1.3], "optB88-vdW": ["2.2 to 18.1", 3.9, 2.5], "spread": [18.8, 2.0, 1.5]}}, "at_250_C": {"the inhibitor": "By r²SCAN+rVV10, on oxidised TiN the inhibitor reacts too slowly to stay, and on SiOCH it stays. On oxidised TiN that is the result of our closed, ordered layer of O, and a disordered oxide may well take the inhibitor up. On SiOCH one more molecule would still lower the free energy, by about 0.4 eV, so a real layer may be denser, and may block better. On SiOCH the layer that we call full hides only 20% of the face, not counting any groups of the face's own. On SiOCH no rate is given for the layer's loss by heat.", "without the inhibitor": "By r²SCAN+rVV10, on oxidised TiN the precursor is taken up by reacting (O–H* + Ru(EtCp)₂ → O–Ru(EtCp)* + EtCpH), at under 10^-10 s⁻¹. On oxidised TiN part of that reaction's way has no calculated top, so the rate may be too high. On oxidised TiN that reaction may have an easier way than the one that is given, so the rate may be too low. On SiOCH the precursor is taken up by reacting (O–H* + Ru(EtCp)₂ → O–Ru(EtCp)* + EtCpH), at under 10^-10 s⁻¹. On SiOCH part of that reaction's way has no calculated top, so the rate may be too high. Its calculated uptake is at least tenfold faster on oxidised TiN by all 3 methods. It's under 10^-4 s⁻¹ on both by all 3 methods."}}, "run_times": {"about": "Measured hours of all the calculations that this pair draws on, most of which other records share. A card is a GPU.", "programs": ["dft", "dft", "PET-MAD-S 1.6.0", "simple-dftd3 1.7"], "r²SCAN+rVV10": {"core_hours": 971.84, "card_hours": 0.04}, "rev-vdW-DF2": {"core_hours": 37.19}, "optB88-vdW": {"core_hours": 39.5}, "HSE06-D3(BJ)": {"core_hours": 0.42, "card_hours": 0.15}, "ωB97M-V": {"core_hours": 1.03, "card_hours": 0.32}, "searches, and other runs": {"core_hours": 310.5, "card_hours": 0.1}}}